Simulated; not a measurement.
{"material": "amorphous SiO₂/largely crystalline HfO₂ with an oxide layer of 75% Ac and 25% Y", "family": "dipole layers between amorphous silica and largely crystalline hafnia", "design": {"dopant": "Y", "codopant": "Ac", "share": 75}, "added_cations_1e14_per_cm2": {"Ac": 5.44, "Y": 1.81}, "method": "Learned potentials made this structure. NEP89 quenched the two films, and PET-MAD relaxed them, and then, with every mass set to 25 u, melted the middle of the stack at 5000 K, held it at 3200 K for 4.5 ps, cooled it to 1400 K in 9 ps and then to 100 K, and relaxed it. r²SCAN at 500 eV (PAW, Γ point, dipole correction) then relaxed it for up to 12 steps, towards 0.12 eV/Å. Atoms tagged 0 stayed where the potentials put them, and those tagged 2 moved as one body. The undoped stacks' and crystalline oxides' values were calculated beforehand in the DFT code, with the same PAW files. A threshold shift is the vacuum step of a blank, which is the same stack with a layer of HfO₂, less this stack's.", "check_against_measurements": "This method missed its check: for six elements, differences between mean shifts were 0.32 V off, where 0.25 was allowed and predicting no change gives 0.44. That supports a large change's direction, and not its size. The other quantities are unchecked. No measured shift was compared for Ac. Measured with Y alone, in other stacks: −0.14 V for 0.1 nm of its oxide, and −0.22 V for 0.7 nm (Zheng et al., IEEE Transactions on Electron Devices, 2022).", "limits": "There is no silicon channel, gate metal or fixed charge, and the layer was put at the interface by hand. The potentials have no explicit long-range electrostatics. PET-MAD's energies favour large dipoles more than r²SCAN's do, so it probably exaggerates differences between layers. The slab's free faces can set its gap. The melt's height is fixed by an assumed volume for each oxide, which the added thickness mostly repeats.", "note": "This is one small glass. Its step scatters from glass to glass by 0.6 to 1.2 V, depending on the layer, so only the mean of many is a prediction. A state's shares are as the DFT code divides it among the atoms, and another division would give other shares.", "zero_of_the_shifts": "The blank only adds HfO₂ to HfO₂, which should shift nothing, yet its vacuum step lies 0.26 ± 0.05 V from that of the stack with no layer, for an unknown cause. So the zero of these shifts is unsure by about that much, and those from the blank were mostly more negative than the measured ones.", "threshold_shift_of_all_cells_V": {"mean": -0.555, "standard_error": 0.07, "cells": 128, "mean_from_the_stack_with_no_layer": -0.291}, "r2SCAN": {"vacuum_step_hafnia_less_silica_eV": -0.538, "slab_gap_eV": 3.289, "highest_filled_state_shares": {"Si": 0.01, "O": 0.93, "Hf": 0.03, "Ac": 0.02, "Y": 0.0}, "lowest_empty_state_shares": {"Si": 0.0, "O": 0.48, "Hf": 0.52, "Ac": 0.0, "Y": 0.0}, "threshold_shift_V": -0.622, "largest_force_left_eV_per_angstrom": 0.077, "dopants": {"Ac": {"effective_coordination_number": 6.21, "oxygen_bond_angstrom": 2.563, "share_of_its_oxygens_on_Si": 0.5, "share_of_its_oxygens_on_Hf": 0.54}, "Y": {"effective_coordination_number": 5.22, "oxygen_bond_angstrom": 2.253, "share_of_its_oxygens_on_Si": 0.45, "share_of_its_oxygens_on_Hf": 0.64}}, "Si_O_Si_bridges": 42, "oxygens_on_one_Si": 12, "O_O_bonds": 0}, "structure_from_the_learned_potentials": {"cell_angstrom": [10.5, 10.5, 30.0], "elements": "Si Si O O Si O Si O Si Si O O O O O O Si O O Si O O Si O O O O O Si O O O O Si O O Si Si O O Si O Si Si O O Si Si O O O O O O Si O O O O O O O Si O O Si O Si Si O O Si O O O O O O Hf O Hf O O O Hf O O O O O O O Hf O O Hf O O O Hf O Hf Hf Hf Hf O Hf O Hf Hf O Hf O O O O O Hf O O Hf Hf O O Hf Hf O O O O O O O O O Hf Hf O O O Hf O Hf Hf Ac O O Y Ac O O O O Ac Y O Ac O O Ac O Ac O O", "tags": "01010000111000011101111001001111111001100001110001010110001110011110111022211112211121111122122211112122122121122121211221212111121112221121111211111111111111111111", "positions_angstrom": [[4.026, 0.804, 6.066], [8.073, 1.984, 12.23], [7.85, 9.579, 5.22], [7.83, 6.505, 9.881], [6.425, 9.243, 5.978], [7.815, 1.216, 8.434], [9.622, 6.257, 5.895], [5.628, 2.714, 8.713], [3.5, 9.753, 13.346], [1.796, 3.209, 10.129], [3.258, 8.215, 13.764], [0.784, 2.546, 5.375], [5.471, 4.987, 5.426], [0.204, 5.222, 5.195], [9.85, 6.064, 7.514], [5.063, 10.237, 13.15], [7.197, 2.525, 9.185], [2.046, 9.8, 9.364], [6.724, 6.075, 7.487], [7.043, 5.446, 8.935], [0.495, 4.115, 9.65], [3.332, 3.949, 10.027], [7.147, 6.138, 14.072], [9.876, 7.841, 5.548], [8.093, 5.905, 5.386], [1.819, 9.0, 16.017], [2.8, 4.302, 5.314], [1.184, 4.244, 7.388], [8.367, 6.755, 11.393], [7.398, 2.352, 10.791], [1.097, 6.442, 9.348], [2.08, 1.968, 9.153], [6.972, 1.817, 13.393], [4.62, 3.988, 9.014], [5.608, 5.114, 9.675], [3.598, 0.368, 7.6], [8.024, 10.09, 8.343], [0.94, 6.407, 10.988], [8.641, 8.28, 11.866], [4.524, 2.376, 5.91], [1.084, 0.961, 5.678], [5.212, 10.276, 5.594], [9.383, 9.387, 5.79], [9.033, 9.692, 11.223], [9.283, 2.89, 12.757], [8.38, 9.898, 15.813], [1.238, 4.073, 5.776], [2.177, 0.593, 8.388], [4.113, 4.438, 7.567], [7.139, 7.735, 14.445], [6.049, 7.687, 5.579], [8.643, 0.442, 12.141], [2.629, 0.649, 5.198], [8.257, 9.604, 9.831], [5.423, 1.276, 13.689], [6.734, 9.429, 7.58], [9.28, 9.691, 7.395], [1.032, 0.646, 7.266], [7.839, 4.003, 8.804], [1.632, 2.717, 11.613], [1.671, 5.434, 12.007], [10.432, 10.447, 5.097], [4.257, 4.004, 6.01], [0.131, 10.004, 11.094], [7.346, 6.057, 12.421], [1.638, 9.403, 10.857], [2.623, 10.093, 11.941], [0.467, 5.274, 8.408], [7.483, 8.547, 15.825], [9.872, 6.114, 11.479], [1.5, 7.884, 11.292], [6.55, 6.152, 5.893], [5.438, 9.983, 24.091], [7.904, 8.564, 22.749], [2.889, 10.107, 24.204], [0.036, 1.361, 15.633], [0.9, 3.583, 18.093], [10.401, 1.379, 22.054], [1.309, 2.856, 16.186], [10.412, 10.134, 24.247], [9.74, 1.56, 23.895], [9.494, 5.858, 18.976], [0.05, 8.257, 22.116], [1.136, 6.7, 20.29], [9.507, 4.898, 23.762], [8.278, 7.432, 16.781], [1.587, 10.086, 20.681], [0.207, 5.056, 22.08], [3.589, 0.981, 19.64], [9.482, 3.56, 20.191], [3.0, 6.764, 24.132], [7.928, 4.712, 22.578], [2.788, 2.672, 18.809], [0.504, 3.223, 24.041], [8.373, 6.59, 24.222], [6.66, 10.168, 22.522], [2.772, 5.034, 19.093], [7.307, 0.249, 20.62], [5.315, 5.321, 22.024], [2.128, 7.241, 15.217], [5.468, 1.508, 22.286], [2.431, 7.014, 18.419], [4.143, 8.446, 23.643], [1.833, 3.219, 22.515], [3.44, 9.396, 20.23], [2.656, 8.473, 22.229], [1.545, 10.17, 22.598], [5.806, 5.326, 14.461], [4.195, 1.26, 23.895], [5.636, 1.403, 19.765], [6.026, 5.567, 18.939], [9.565, 8.239, 23.799], [0.313, 6.65, 24.104], [4.577, 3.278, 19.758], [2.734, 5.011, 22.288], [7.784, 6.702, 20.784], [5.721, 1.95, 24.903], [7.846, 4.581, 19.306], [5.195, 9.808, 19.266], [8.591, 3.17, 24.604], [6.869, 6.538, 22.705], [4.496, 5.254, 20.155], [7.979, 1.08, 23.174], [9.171, 1.203, 18.487], [4.263, 5.147, 23.797], [9.568, 5.806, 16.518], [6.071, 1.462, 17.885], [3.975, 7.264, 19.902], [3.359, 3.34, 16.893], [3.419, 3.224, 23.966], [9.213, 8.814, 19.226], [5.211, 8.752, 21.868], [2.497, 8.993, 18.543], [5.492, 6.976, 24.079], [2.673, 1.355, 22.374], [1.627, 6.674, 22.534], [0.623, 4.64, 19.741], [1.685, 3.101, 20.531], [5.951, 4.503, 24.583], [1.652, 3.23, 14.199], [8.894, 1.606, 20.318], [2.009, 1.257, 17.47], [9.667, 7.417, 20.368], [6.78, 3.017, 23.664], [0.839, 1.189, 13.291], [0.854, 6.597, 17.268], [6.09, 8.852, 16.62], [10.459, 4.704, 13.59], [0.18, 10.009, 17.337], [7.202, 2.795, 20.108], [8.451, 5.437, 14.704], [2.878, 0.317, 14.394], [8.078, 4.308, 17.41], [6.712, 8.167, 18.862], [4.557, 5.054, 16.302], [10.271, 4.095, 15.767], [7.808, 1.847, 16.309], [0.302, 6.585, 14.754], [3.074, 5.44, 14.837], [4.043, 10.401, 16.709], [5.505, 1.292, 15.297], [3.701, 4.416, 12.823], [3.652, 6.933, 16.872], [4.473, 2.309, 12.951]]}, "structure_after_r2SCAN": {"cell_angstrom": [10.5, 10.5, 30.0], "elements": "Si Si O O Si O Si O Si Si O O O O O O Si O O Si O O Si O O O O O Si O O O O Si O O Si Si O O Si O Si Si O O Si Si O O O O O O Si O O O O O O O Si O O Si O Si Si O O Si O O O O O O Hf O Hf O O O Hf O O O O O O O Hf O O Hf O O O Hf O Hf Hf Hf Hf O Hf O Hf Hf O Hf O O O O O Hf O O Hf Hf O O Hf Hf O O O O O O O O O Hf Hf O O O Hf O Hf Hf Ac O O Y Ac O O O O Ac Y O Ac O O Ac O Ac O O", "tags": "01010000111000011101111001001111111001100001110001010110001110011110111022211112211121111122122211112122122121122121211221212111121112221121111211111111111111111111", "positions_angstrom": [[4.026, 0.804, 6.066], [8.06, 2.062, 12.23], [7.85, 9.579, 5.22], [7.793, 6.55, 9.876], [6.425, 9.243, 5.978], [7.815, 1.216, 8.434], [9.622, 6.257, 5.895], [5.628, 2.714, 8.713], [3.475, 9.887, 13.348], [1.797, 3.213, 10.135], [3.201, 8.366, 13.799], [0.784, 2.546, 5.375], [5.471, 4.987, 5.426], [0.204, 5.222, 5.195], [9.85, 6.064, 7.514], [5.044, 10.341, 13.169], [7.197, 2.539, 9.18], [2.03, 9.805, 9.36], [6.724, 6.075, 7.487], [7.034, 5.458, 8.945], [0.489, 4.11, 9.634], [3.313, 3.968, 10.007], [7.04, 6.334, 14.08], [9.876, 7.841, 5.548], [8.093, 5.905, 5.386], [1.698, 9.231, 16.024], [2.8, 4.302, 5.314], [1.184, 4.244, 7.388], [8.3, 6.834, 11.399], [7.394, 2.395, 10.781], [1.066, 6.455, 9.345], [2.079, 1.972, 9.145], [6.975, 1.873, 13.396], [4.616, 3.988, 9.025], [5.6, 5.122, 9.666], [3.598, 0.368, 7.6], [8.024, 10.09, 8.343], [0.876, 6.455, 10.986], [8.621, 8.351, 11.885], [4.524, 2.376, 5.91], [1.084, 0.961, 5.678], [5.212, 10.276, 5.594], [9.383, 9.387, 5.79], [9.021, 9.755, 11.232], [9.243, 3.005, 12.75], [8.282, 10.124, 15.76], [1.238, 4.073, 5.776], [2.177, 0.593, 8.388], [4.113, 4.438, 7.567], [7.022, 7.935, 14.428], [6.049, 7.687, 5.579], [8.644, 0.524, 12.12], [2.629, 0.649, 5.198], [8.269, 9.611, 9.826], [5.393, 1.407, 13.647], [6.734, 9.429, 7.58], [9.28, 9.691, 7.395], [1.032, 0.646, 7.266], [7.836, 4.019, 8.786], [1.627, 2.73, 11.615], [1.58, 5.473, 12.005], [10.432, 10.447, 5.097], [4.257, 4.004, 6.01], [0.116, 10.059, 11.091], [7.24, 6.2, 12.423], [1.617, 9.451, 10.87], [2.608, 10.152, 11.926], [0.467, 5.274, 8.408], [7.374, 8.782, 15.796], [9.8, 6.177, 11.46], [1.455, 7.925, 11.28], [6.55, 6.152, 5.893], [5.258, 10.398, 24.134], [7.724, 8.978, 22.791], [2.708, 10.521, 24.247], [-0.072, 1.601, 15.658], [0.78, 3.907, 18.114], [10.222, 1.795, 22.104], [1.192, 3.099, 16.219], [10.231, 10.549, 24.29], [9.56, 1.975, 23.937], [9.294, 6.198, 19.044], [-0.143, 8.647, 22.156], [0.987, 7.078, 20.315], [9.327, 5.312, 23.804], [8.173, 7.672, 16.753], [1.419, 10.487, 20.726], [0.014, 5.474, 22.129], [3.447, 1.334, 19.744], [9.355, 3.89, 20.179], [2.819, 7.179, 24.174], [7.748, 5.127, 22.62], [2.635, 2.989, 18.86], [0.323, 3.638, 24.083], [8.193, 7.004, 24.265], [6.479, 10.583, 22.564], [2.636, 5.385, 19.122], [7.128, 0.604, 20.658], [5.133, 5.71, 22.069], [2.046, 7.466, 15.255], [5.288, 1.922, 22.328], [2.304, 7.358, 18.45], [3.963, 8.861, 23.685], [1.653, 3.634, 22.558], [3.281, 9.776, 20.255], [2.476, 8.888, 22.271], [1.364, 10.584, 22.64], [5.716, 5.517, 14.525], [4.015, 1.675, 23.938], [5.503, 1.749, 19.736], [5.893, 5.883, 18.957], [9.385, 8.654, 23.842], [0.133, 7.064, 24.146], [4.441, 3.63, 19.76], [2.553, 5.426, 22.33], [7.596, 7.155, 20.873], [5.54, 2.365, 24.946], [7.703, 4.868, 19.263], [5.014, 10.156, 19.219], [8.41, 3.584, 24.646], [6.689, 6.953, 22.747], [4.353, 5.594, 20.181], [7.798, 1.494, 23.216], [9.033, 1.517, 18.525], [4.082, 5.562, 23.839], [9.472, 6.073, 16.482], [5.921, 1.847, 17.874], [3.861, 7.607, 19.919], [3.232, 3.608, 16.946], [3.239, 3.639, 24.008], [9.048, 9.118, 19.244], [4.995, 9.203, 21.902], [2.332, 9.335, 18.584], [5.311, 7.391, 24.121], [2.493, 1.77, 22.416], [1.446, 7.088, 22.576], [0.471, 5.005, 19.706], [1.544, 3.514, 20.578], [5.771, 4.917, 24.625], [1.565, 3.385, 14.22], [8.746, 1.95, 20.342], [1.859, 1.553, 17.55], [9.496, 7.754, 20.415], [6.6, 3.432, 23.706], [0.754, 1.276, 13.326], [0.722, 6.842, 17.344], [5.986, 9.113, 16.59], [10.373, 4.855, 13.621], [0.046, 10.264, 17.398], [7.063, 3.131, 20.155], [8.375, 5.658, 14.676], [2.849, 0.482, 14.354], [7.969, 4.581, 17.393], [6.543, 8.473, 18.876], [4.435, 5.324, 16.369], [10.157, 4.315, 15.776], [7.739, 2.107, 16.244], [0.217, 6.778, 14.778], [2.94, 5.632, 14.926], [3.937, 10.691, 16.72], [5.406, 1.534, 15.252], [3.584, 4.474, 12.918], [3.526, 7.23, 16.907], [4.528, 2.412, 12.779]]}, "run_times": ["melt and quench of 2 cells with the learned potential PET-MAD, 64 runs (164 atoms): 2,298 to 8,428 s each on 4 vCPUs (AMD EPYC, Intel Xeon).", "r²SCAN relaxation, 128 runs (164 atoms): 363 to 3,059 s each on 16 vCPUs (AMD EPYC, Intel Xeon).", "HSE06 single point, 4 runs (164 atoms): 1,008 to 1,417 s each on 16 vCPUs (AMD EPYC, Intel Xeon)."]}